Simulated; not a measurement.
{"formula": "FeCoIrGa", "space_group": "F-43m", "property": "Bader charges", "method": {"name": "r²SCAN, with Bader's analysis of the density", "program": "our DFT code", "known_error": "In our tests on over 100 crystals, our DFT code's and VASP's mean charges of an element differed by 0.01 e in the median, and by about 0.3 e at most, in perchlorates, where our DFT code's match a calculation with all the electrons."}, "notes": ["A Bader charge is not an oxidation state: in a salt it's usually smaller, and in an alloy it also counts how the atoms share the space.", "Our own script averages the atoms' charges, and gives any maximum of the density on a bond between two like atoms of a non-metal or metalloid to those atoms.", "Electrons between the atoms, as in an electride, count as an atom's unless the density has a maximum there.", "The values leave out spin–orbit coupling.", "The remaining notes are on the crystal's structure and ground state.", "r²SCAN can give a metal moments that are too large, or that the real one lacks, and can choose the wrong order."], "values": {"mean_charges_e": {"Fe": 0.65, "Co": 0.08, "Ir": -1.29, "Ga": 0.56}, "mean_basin_volumes_Å3": {"Fe": 10.0, "Co": 11.3, "Ir": 19.1, "Ga": 10.8}}, "structure": {"cell": {"a": 5.894}, "sites": [["Fe", "4a", 0, 0, 0], ["Co", "4c", 0.25, 0.25, 0.25], ["Ir", "4d", 0.75, 0.75, 0.75], ["Ga", "4b", 0.5, 0.5, 0.5]], "relaxed_in": "r²SCAN", "starting_structure": "a calculated one from the Open Quantum Materials Database"}, "ground_state": {"method": "r²SCAN", "program": "our DFT code", "energy_above_hull_meV_per_atom": 0, "magnetic_order": "ferromagnetic"}, "run_times": {"this_property": ["Our DFT code, r²SCAN single point with Bader charges (4 atoms, 16×16×16 k-mesh, spin-polarised): 53 s on 4 vCPUs (AMD EPYC)."]}}